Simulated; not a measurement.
{"title": "Infrared bands before and after a step. Dissociative adsorption, on bare Si(100), with buckled dimers (p(2×2)): SiMe₃(NMe₂) dissociates at its bond to NMe₂", "sort": "dissociative adsorption", "process": "Steps of this sort occur in an inhibitor's adsorption for area-selective deposition. These molecules and this surface are one of many combinations that were calculated for comparison, and need not be a working process.", "equation": "SiMe₃(NMe₂) → SiMe₃* + NMe₂*", "notation": "A star marks what is bound to the surface. Me is methyl and NMe₂ is dimethylamido.", "surface": "bare Si(100), with buckled dimers (p(2×2))", "molecules": ["SiMe₃(NMe₂), (dimethylamino)trimethylsilane (DMATMS)"], "series": [{"series": "on several surfaces: SiMe₃(NMe₂) dissociates at its bond to NMe₂", "what_changes": "the surface", "here": "bare Si(100), with buckled dimers (p(2×2))"}, {"series": "on bare Si(100), with buckled dimers (p(2×2)): SiMe₃L dissociates at its bond to L", "what_changes": "the ligand L", "here": "NMe₂"}, {"series": "on bare Si(100), with buckled dimers (p(2×2)): a precursor of Si dissociates at its bond to NMe₂", "what_changes": "the rest of the precursor", "here": "SiMe₃(NMe₂)"}], "method": {"structures": "The slab was cut from the bulk crystal, with 7 atomic layers and an H-capped back. The lowest 2 layers and their H are held. The cell has r²SCAN+rVV10's own lattice constants. The p(2×2) buckling stands in for the real face's closely related c(4×2). A learned potential (or in a few steps a rule) proposed the step's product, and r²SCAN+rVV10 in our DFT code relaxed it and the surface before the step. Lower forms may exist. The periodic cell is 10.87 by 10.87 Å at 90°, with about 10 Å of vacuum along z. For this record each method relaxed all but the 32 held atoms again, in that same cell, by our quasi-Newton optimiser on VASP's forces, to 0.015 eV/Å unless a doubt says otherwise.", "dft": "Plane-wave PAW DFT in VASP 6.6.1, with a cutoff of 520 eV, a 2×2 mesh of k-points shifted from Γ by 0.5 and 0.5 of a step, Gaussian smearing of 0.01 eV, a dipole correction, and no spin unless a note says so. A value is r²SCAN+rVV10's unless it names another method.", "vibrations": "Each method's force constants are from central differences of its forces, at ±0.03 Å, or ±0.015 Å for an H on C, N, O, F or another H. Only the atoms whose positions are listed move: the added and the reacting groups, some other groups whose bond to H the step stretches, shortens or turns, and some of the atoms that hold them. The others are held in place, and atoms that a translation of the slab relates share their constants.", "bands": "A band gathers nearby modes with one assignment, and gives their summed intensity and their mean wavenumber, weighted by the intensities of r²SCAN+rVV10's modes. Another method's modes, and those with every moving H replaced by D, are matched by overlap, and left out where that is poor. Modes under 300 cm⁻¹ aren't given, nor the slab's own, nor most that are dark because like groups move out of phase. A band's coupling is the kinetic energy that the held neighbours would have as free masses, as a share of its own. It's stated from 4%, where the band is less sure, and the band is left out from 8%, or from 30% for a ligand's own motion. Some that are given still lie among the slab's own phonons, and would mix with them.", "assignments": "Our code makes the assignments, by each bond's share of the potential energy and the bends' kinetic energies. Shares are rough for bends, and for bonds in a ring or a bridge, so a name with a share under half is unsure too. “On” lists a group's bonded neighbours, and a dash says nothing of a bond's order. Symmetric and antisymmetric compare a bridge's bonds to like atoms, and otherwise the like bonds of the atom that is named first. A force constant is the Cartesian one between the bond's two atoms, along the bond, and not a valence one.", "intensities": "An intensity is the usual double-harmonic one, per mole of cells, for only the named directions of the field. The normal one is from the slope of the whole cell's dipole, so it includes the slab's screening, and is that for a field in the vacuum. That slope is found from the forces in fields of ±0.1 V/Å. The in-plane one sums both directions, from PBEsol's Born charges by perturbation theory, with no dipole correction. These are rough on so few k-points, and what their sum misses zero by is taken off the slab's own heavy atoms. ", "anharmonicity": "“With anharmonicity” is an estimate for stretches of H, which takes each bond as a Morse oscillator whose exponent is from DFT's forces at ±0.06 Å, with one exponent for all of a carbon's H. It's rough for hydrogen-bonded groups."}, "known_errors": ["Against 31 measured bands of groups on semiconductors, r²SCAN+rVV10's wavenumbers (with anharmonicity for stretches of H, and otherwise harmonic) are a median 0.6% off, or 12 cm⁻¹, with 12 too high. 30 are within 6%, and the worst is 7% off. Of 23 differences of 20 cm⁻¹ or more between like bands, 23 have the right sign, and their median error is 30%. That passed our marks, which were a median of 2.5%, nine in ten within 6%, four signs in five, and differences to 50%.", "Intensities weren't checked on surfaces. In 21 measured bands of 8 small gases, r²SCAN+rVV10's are a median 18% off, and lie between 0.7 and 1.6 times the measured ones, which are themselves unsure by 10 to 20%.", "On 10 structures, letting one more shell of atoms move moved the bands above 1200 cm⁻¹ by a median of under 0.1% (at most 0.9%), and moved or split the lower ones by a median 0.7% (at most 7.4%). The former's intensities of over 10 km/mol changed by a median of under 1% (at most 87%).", "On 10 structures, a cutoff of 800 eV with finer grids (or on a metal a finer k-mesh and semicore shells) moved the bands above 1200 cm⁻¹ by a median 0.4% (at most 0.9%), and moved or split the lower ones by a median 0.2% (at most 2.1%). The former's intensities of over 10 km/mol changed by a median 3% (at most 25%).", "Wavenumbers are unscaled, and are for this one structure at rest, with its periodic images moving in phase. Overtones, Fermi resonances, line widths, temperature, other conformers and sites, and coupling to groups that are held are all left out."], "after_the_step": {"moving_atoms": "Si₃C₅H₁₅N", "modes_given": "47 of 72", "bands": [{"assignment": "antisymmetric C–H stretch of CH₃ on Si", "at": "C74 C78 C82", "modes": 6, "harmonic_per_cm": {"r²SCAN+rVV10": 3087, "rev-vdW-DF2": 2999, "PBEsol": 3025}, "range_per_cm": [3068, 3110], "by_field_per_cm": {"normal": 3083, "in_plane": 3090}, "with_anharmonicity_per_cm": 2958, "harmonic_with_D_per_cm": 2283, "normal_intensity_km_per_mol": {"r²SCAN+rVV10": 13, "rev-vdW-DF2": 13, "PBEsol": 6.7}, "in_plane_intensity_km_per_mol": {"PBEsol": 23}, "bond_Å": {"r²SCAN+rVV10": 1.094, "rev-vdW-DF2": 1.103, "PBEsol": 1.104}, "force_constant_eV_per_Å2": 30.0}, {"assignment": "antisymmetric C–H stretch of CH₃ on N", "at": "C86 C88", "modes": 2, "harmonic_per_cm": {"r²SCAN+rVV10": 3082, "rev-vdW-DF2": 2994, "PBEsol": 2991}, "range_per_cm": [3078, 3087], "with_anharmonicity_per_cm": 2953, "harmonic_with_D_per_cm": 2280, "normal_intensity_km_per_mol": {"r²SCAN+rVV10": 11, "rev-vdW-DF2": 9.8, "PBEsol": 9.1}, "in_plane_intensity_km_per_mol": {"PBEsol": 27}, "bond_Å": {"r²SCAN+rVV10": 1.093, "rev-vdW-DF2": 1.102, "PBEsol": 1.105}, "force_constant_eV_per_Å2": 29.5}, {"assignment": "antisymmetric C–H stretch of CH₃ on N", "at": "C86 C88", "modes": 2, "harmonic_per_cm": {"r²SCAN+rVV10": 2999, "rev-vdW-DF2": 2906, "PBEsol": 2920}, "range_per_cm": [2997, 3006], "with_anharmonicity_per_cm": 2870, "harmonic_with_D_per_cm": 2221, "normal_intensity_km_per_mol": {"r²SCAN+rVV10": 20, "rev-vdW-DF2": 25, "PBEsol": 19}, "in_plane_intensity_km_per_mol": {"PBEsol": 120}, "bond_Å": {"r²SCAN+rVV10": 1.099, "rev-vdW-DF2": 1.109, "PBEsol": 1.111}, "force_constant_eV_per_Å2": 28.0}, {"assignment": "symmetric C–H stretch of CH₃ on Si", "at": "C74 C78 C82", "modes": 3, "harmonic_per_cm": {"r²SCAN+rVV10": 2998, "rev-vdW-DF2": 2916, "PBEsol": 2930}, "range_per_cm": [2987, 3010], "with_anharmonicity_per_cm": 2867, "harmonic_with_D_per_cm": 2153, "normal_intensity_km_per_mol": {"r²SCAN+rVV10": 3.9, "rev-vdW-DF2": 4.8, "PBEsol": 3.0}, "in_plane_intensity_km_per_mol": {"PBEsol": 28}, "bond_Å": {"r²SCAN+rVV10": 1.095, "rev-vdW-DF2": 1.104, "PBEsol": 1.105}, "force_constant_eV_per_Å2": 29.8}, {"assignment": "symmetric C–H stretch of CH₃ on N", "at": "C86 C88", "modes": 2, "harmonic_per_cm": {"r²SCAN+rVV10": 2947, "rev-vdW-DF2": 2857, "PBEsol": 2848}, "range_per_cm": [2945, 2954], "by_field_per_cm": {"normal": 2954, "in_plane": 2947}, "with_anharmonicity_per_cm": 2817, "harmonic_with_D_per_cm": 2117, "normal_intensity_km_per_mol": {"r²SCAN+rVV10": 24, "rev-vdW-DF2": 20, "PBEsol": 20}, "in_plane_intensity_km_per_mol": {"PBEsol": 480}, "bond_Å": {"r²SCAN+rVV10": 1.099, "rev-vdW-DF2": 1.109, "PBEsol": 1.112}, "force_constant_eV_per_Å2": 27.9}, {"assignment": "antisymmetric deformation of CH₃ on N", "at": "C86 C88", "modes": 4, "harmonic_per_cm": {"r²SCAN+rVV10": 1471, "rev-vdW-DF2": 1428, "PBEsol": 1404}, "range_per_cm": [1448, 1505], "by_field_per_cm": {"normal": 1494, "in_plane": 1471}, "harmonic_with_D_per_cm": 1059, "normal_intensity_km_per_mol": {"r²SCAN+rVV10": 5.7, "rev-vdW-DF2": 3.8, "PBEsol": 4.3}, "in_plane_intensity_km_per_mol": {"PBEsol": 200}}, {"assignment": "umbrella of CH₃ on N", "at": "C86 C88", "share_percent": 73, "mixed_with": "antisymmetric deformation of CH₃ on Si (23%)", "modes": 2, "harmonic_per_cm": {"r²SCAN+rVV10": 1454, "rev-vdW-DF2": 1413, "PBEsol": 1389}, "range_per_cm": [1427, 1456], "harmonic_with_D_per_cm": 1120, "normal_intensity_km_per_mol": {"r²SCAN+rVV10": 2.5, "rev-vdW-DF2": 3.0, "PBEsol": 3.0}, "in_plane_intensity_km_per_mol": {"PBEsol": 45}}, {"assignment": "antisymmetric deformation of CH₃ on Si", "at": "C74 C78 C82", "mixed_with": "umbrella of CH₃ on N (8%)", "modes": 6, "harmonic_per_cm": {"r²SCAN+rVV10": 1433, "rev-vdW-DF2": 1393, "PBEsol": 1367}, "range_per_cm": [1420, 1445], "harmonic_with_D_per_cm": 1034, "normal_intensity_km_per_mol": {"r²SCAN+rVV10": 3.9, "rev-vdW-DF2": 3.9, "PBEsol": 4.3}, "in_plane_intensity_km_per_mol": {"PBEsol": 64}}, {"assignment": "rock of CH₃ on N", "at": "C86 C88", "share_percent": 56, "mixed_with": "antisymmetric deformation of CH₃ on N (18%)", "modes": 1, "harmonic_per_cm": {"r²SCAN+rVV10": 1293, "rev-vdW-DF2": 1253, "PBEsol": 1245}, "normal_intensity_km_per_mol": {"r²SCAN+rVV10": 8.0, "rev-vdW-DF2": 7.4, "PBEsol": 6.1}, "in_plane_intensity_km_per_mol": {"PBEsol": 100}}, {"assignment": "umbrella of CH₃ on Si", "at": "C74 C78 C82", "modes": 3, "harmonic_per_cm": {"r²SCAN+rVV10": 1246, "rev-vdW-DF2": 1217, "PBEsol": 1190}, "range_per_cm": [1243, 1264], "harmonic_with_D_per_cm": 982, "normal_intensity_km_per_mol": {"r²SCAN+rVV10": 7.1, "rev-vdW-DF2": 5.5, "PBEsol": 7.7}, "in_plane_intensity_km_per_mol": {"PBEsol": 82}}, {"assignment": "antisymmetric N–C stretch of CH₃ on N", "at": "C86 C88", "share_percent": 79, "modes": 1, "harmonic_per_cm": {"r²SCAN+rVV10": 1186, "rev-vdW-DF2": 1161, "PBEsol": 1193}, "harmonic_with_D_per_cm": 1177, "normal_intensity_km_per_mol": {"r²SCAN+rVV10": 1.5, "rev-vdW-DF2": 1.7, "PBEsol": 2.4}, "in_plane_intensity_km_per_mol": {"PBEsol": 190}, "bond_Å": {"r²SCAN+rVV10": 1.451, "rev-vdW-DF2": 1.455, "PBEsol": 1.445}, "force_constant_eV_per_Å2": 20.6}, {"assignment": "rock of CH₃ on N", "at": "C86 C88", "modes": 1, "harmonic_per_cm": {"r²SCAN+rVV10": 1150, "rev-vdW-DF2": 1116, "PBEsol": 1102}, "harmonic_with_D_per_cm": 918, "normal_intensity_km_per_mol": {"r²SCAN+rVV10": 2.2, "rev-vdW-DF2": 2.4, "PBEsol": 2.7}, "in_plane_intensity_km_per_mol": {"PBEsol": 1.3}}, {"assignment": "rock of CH₃ on N", "at": "C86 C88", "modes": 2, "harmonic_per_cm": {"r²SCAN+rVV10": 1082, "rev-vdW-DF2": 1052, "PBEsol": 1041}, "range_per_cm": [1075, 1107], "harmonic_with_D_per_cm": 834, "normal_intensity_km_per_mol": {"r²SCAN+rVV10": 0.4, "rev-vdW-DF2": 0.4, "PBEsol": 0.3}, "in_plane_intensity_km_per_mol": {"PBEsol": 16}}, {"assignment": "symmetric N–C stretch of CH₃ on N", "at": "C86 C88", "share_percent": 59, "mixed_with": "rock of CH₃ on N (21%); Si–N stretch of N on two C and Si (17%)", "modes": 1, "harmonic_per_cm": {"r²SCAN+rVV10": 999, "rev-vdW-DF2": 969, "PBEsol": 982}, "harmonic_with_D_per_cm": 849, "normal_intensity_km_per_mol": {"r²SCAN+rVV10": 27, "rev-vdW-DF2": 23, "PBEsol": 19}, "in_plane_intensity_km_per_mol": {"PBEsol": 120}, "bond_Å": {"r²SCAN+rVV10": 1.451, "rev-vdW-DF2": 1.455, "PBEsol": 1.445}, "force_constant_eV_per_Å2": 20.6}, {"assignment": "rock of CH₃ on Si", "at": "C74 C78 C82", "modes": 3, "harmonic_per_cm": {"r²SCAN+rVV10": 843, "rev-vdW-DF2": 826, "PBEsol": 814}, "range_per_cm": [841, 859], "harmonic_with_D_per_cm": 706, "normal_intensity_km_per_mol": {"r²SCAN+rVV10": 54, "rev-vdW-DF2": 46, "PBEsol": 53}, "in_plane_intensity_km_per_mol": {"PBEsol": 480}}, {"assignment": "rock of CH₃ on Si", "at": "C74 C78 C82", "share_percent": 55, "mixed_with": "antisymmetric Si–C stretch of CH₃ on Si (35%)", "modes": 2, "harmonic_per_cm": {"r²SCAN+rVV10": 741, "rev-vdW-DF2": 725, "PBEsol": 719}, "range_per_cm": [738, 745], "normal_intensity_km_per_mol": {"r²SCAN+rVV10": 1.4, "rev-vdW-DF2": 1.6, "PBEsol": 1.5}, "in_plane_intensity_km_per_mol": {"PBEsol": 13}}, {"assignment": "antisymmetric Si–C stretch of CH₃ on Si", "at": "C74 C78 C82", "share_percent": 53, "mixed_with": "rock of CH₃ on Si (41%)", "modes": 2, "harmonic_per_cm": {"r²SCAN+rVV10": 689, "rev-vdW-DF2": 674, "PBEsol": 671}, "range_per_cm": [684, 698], "harmonic_with_D_per_cm": 543, "normal_intensity_km_per_mol": {"r²SCAN+rVV10": 0.3, "rev-vdW-DF2": 0.4, "PBEsol": 0.0}, "in_plane_intensity_km_per_mol": {"PBEsol": 36}, "bond_Å": {"r²SCAN+rVV10": 1.875, "rev-vdW-DF2": 1.886, "PBEsol": 1.879}, "force_constant_eV_per_Å2": 13.9}, {"assignment": "rock of CH₃ on Si", "at": "C74 C78 C82", "modes": 1, "harmonic_per_cm": {"r²SCAN+rVV10": 676, "rev-vdW-DF2": 669, "PBEsol": 651}, "harmonic_with_D_per_cm": 508, "normal_intensity_km_per_mol": {"r²SCAN+rVV10": 0.0, "rev-vdW-DF2": 0.0, "PBEsol": 0.0}, "in_plane_intensity_km_per_mol": {"PBEsol": 2.2}}, {"assignment": "Si–N stretch of N on two C and Si", "at": "N87", "share_percent": 60, "mixed_with": "symmetric N–C stretch of CH₃ on N (28%)", "modes": 1, "harmonic_per_cm": {"r²SCAN+rVV10": 669, "rev-vdW-DF2": 647, "PBEsol": 655}, "harmonic_with_D_per_cm": 625, "normal_intensity_km_per_mol": {"r²SCAN+rVV10": 3.8, "rev-vdW-DF2": 3.7, "PBEsol": 3.6}, "in_plane_intensity_km_per_mol": {"PBEsol": 21}, "bond_Å": {"r²SCAN+rVV10": 1.728, "rev-vdW-DF2": 1.744, "PBEsol": 1.739}, "force_constant_eV_per_Å2": 20.5}, {"assignment": "symmetric Si–C stretch of CH₃ on Si", "at": "C74 C78 C82", "modes": 1, "harmonic_per_cm": {"r²SCAN+rVV10": 621, "rev-vdW-DF2": 603, "PBEsol": 610}, "harmonic_with_D_per_cm": 556, "normal_intensity_km_per_mol": {"r²SCAN+rVV10": 3.1, "rev-vdW-DF2": 3.0, "PBEsol": 2.7}, "in_plane_intensity_km_per_mol": {"PBEsol": 22}, "bond_Å": {"r²SCAN+rVV10": 1.874, "rev-vdW-DF2": 1.886, "PBEsol": 1.879}, "force_constant_eV_per_Å2": 14.0}, {"assignment": "Si–Si stretch of Si on three C and Si", "at": "Si73", "share_percent": 46, "mixed_with": "motion of the slab's own bonds (45%)", "modes": 1, "harmonic_per_cm": {"r²SCAN+rVV10": 455, "rev-vdW-DF2": 442, "PBEsol": 443}, "harmonic_with_D_per_cm": 445, "normal_intensity_km_per_mol": {"r²SCAN+rVV10": 0.1, "rev-vdW-DF2": 0.1, "PBEsol": 0.1}, "in_plane_intensity_km_per_mol": {"PBEsol": 29}, "bond_Å": {"r²SCAN+rVV10": 2.357, "rev-vdW-DF2": 2.365, "PBEsol": 2.364}, "force_constant_eV_per_Å2": 8.1}], "agreement": "rev-vdW-DF2's wavenumbers lie a mean 2.7% below r²SCAN+rVV10's, and it agrees on the order of 40 of 40 pairs of bands 20 to 200 cm⁻¹ apart. PBEsol's wavenumbers lie a mean 3.0% below r²SCAN+rVV10's, and it agrees on the order of 39 of 40 pairs of bands 20 to 200 cm⁻¹ apart.", "positions_Å": "Si50 5.99 7.62 13.76; Si53 7.68 5.87 13.74; Si73 5.19 8.37 15.85; C74 6.41 9.56 16.64; H75 7.39 9.13 16.84; H76 6.56 10.44 15.99; H77 6.00 9.93 17.59; C78 3.60 9.32 15.55; H79 3.80 10.18 14.89; H80 3.20 9.72 16.49; H81 2.83 8.71 15.09; C82 4.86 6.88 16.92; H83 4.07 6.26 16.49; H84 4.53 7.18 17.92; H85 5.75 6.25 17.03; C86 8.56 6.31 16.33; N87 8.04 5.36 15.36; C88 8.33 3.99 15.72; H89 8.32 7.33 16.03; H90 9.65 6.24 16.42; H91 8.13 6.13 17.32; H92 7.94 3.29 14.98; H93 7.87 3.74 16.69; H94 9.41 3.81 15.81"}, "difference_spectrum": {"about": "r²SCAN+rVV10's harmonic spectrum of the moving groups alone, after the step less before, for a field along the normal, with Gaussian lines 20 cm⁻¹ wide at half height. These are its largest peaks above 950 cm⁻¹ that come from the bands given, each as the km/mol of one line of the same height. A band that only shifts makes a loss beside a gain, though one of the two can be too low or too weak to be listed. Gases aren't included. Nor are any groups that were held, whose intensities can change by as much or more, as an adsorbate screens or turns them.", "peaks": [{"per_cm": 3083, "gain": 20, "mostly": "antisymmetric C–H stretch of CH₃ on Si"}, {"per_cm": 2998, "gain": 21, "mostly": "antisymmetric C–H stretch of CH₃ on N"}, {"per_cm": 2954, "gain": 24, "mostly": "symmetric C–H stretch of CH₃ on N"}, {"per_cm": 1505, "gain": 4.2, "mostly": "antisymmetric deformation of CH₃ on N"}, {"per_cm": 1451, "gain": 4.3, "mostly": "umbrella of CH₃ on N"}, {"per_cm": 1293, "gain": 7.9, "mostly": "rock of CH₃ on N"}, {"per_cm": 1244, "gain": 5.5, "mostly": "umbrella of CH₃ on Si"}, {"per_cm": 1186, "gain": 1.5, "mostly": "antisymmetric N–C stretch of CH₃ on N"}, {"per_cm": 1150, "gain": 2.2, "mostly": "rock of CH₃ on N"}, {"per_cm": 999, "gain": 27, "mostly": "symmetric N–C stretch of CH₃ on N"}]}, "notes": ["No bands were calculated before the step, where the reacting site has only bare atoms."], "run_times": ["r²SCAN+rVV10 relaxation in VASP, after a rough warm-up in PBEsol (94 atoms): 356 s on 32 vCPUs (AMD EPYC).", "r²SCAN+rVV10 force constants and dipole derivatives by finite differences in VASP, after a rough warm-up in PBEsol, 7 runs (94 atoms): 1,100 to 4,393 s each on 32 vCPUs (AMD EPYC, Intel Xeon).", "r²SCAN+rVV10 forces in two fields along the normal in VASP, after a rough warm-up in PBEsol (94 atoms): 366 s on 32 vCPUs (AMD EPYC).", "rev-vdW-DF2 relaxation in VASP, after a rough warm-up in PBEsol (94 atoms): 798 s on 16 vCPUs (AMD EPYC).", "rev-vdW-DF2 force constants and dipole derivatives by finite differences in VASP, after a rough warm-up in PBEsol, 4 runs (94 atoms): 3,945 to 10,912 s each on 16 vCPUs (AMD EPYC).", "rev-vdW-DF2 forces in two fields along the normal in VASP, after a rough warm-up in PBEsol (94 atoms): 623 s on 16 vCPUs (AMD EPYC).", "PBEsol relaxation in VASP, after a rough warm-up in PBEsol (94 atoms): 629 s on 16 vCPUs (AMD EPYC).", "PBEsol force constants and dipole derivatives by finite differences in VASP, after a rough warm-up in PBEsol, 4 runs (94 atoms): 1,836 to 3,013 s each on 16 vCPUs (AMD EPYC, Intel Xeon).", "PBEsol Born charges by perturbation theory in VASP, after a rough warm-up in PBEsol (94 atoms): 2,126 s on 16 vCPUs (AMD EPYC).", "PBEsol forces in two fields along the normal in VASP, after a rough warm-up in PBEsol (94 atoms): 341 s on 16 vCPUs (AMD EPYC)."]}